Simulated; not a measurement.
{"formula": "LaGaI4", "space_group": "C2/m", "property": "Bader charges", "method": {"name": "r²SCAN+rVV10, with Bader's analysis of the density", "program": "our DFT code", "known_error": "In our tests on over 100 crystals, our DFT code's and VASP's mean charges of an element differed by 0.01 e in the median, and by about 0.3 e at most, in perchlorates, where our DFT code's match a calculation with all the electrons."}, "notes": ["A Bader charge is not an oxidation state: in a salt it's usually smaller, and in an alloy it also counts how the atoms share the space.", "Our own script averages the atoms' charges, and gives any maximum of the density on a bond between two like atoms of a non-metal or metalloid to those atoms.", "The values leave out spin–orbit coupling.", "The remaining notes are on the crystal's structure and ground state.", "The gap of a halide in r²SCAN+rVV10 is typically 25 to 35% too narrow, by our tests."], "structure": {"cell": {"a": 15.832, "b": 4.634, "c": 8.079, "beta": 120.02}, "sites": [["La", "2a", 0, 0, 0], ["Ga", "2d", 0, 0.5, 0.5], ["I", "4i", 0.1263, 0, 0.8043], ["I", "4i", 0.3682, 0, 0.7099]], "relaxed_in": "r²SCAN+rVV10", "starting_structure": "a calculated one from the Alexandria database"}, "values": {"mean_charges_e": {"La": 1.86, "Ga": 0.56, "I": -0.6}, "mean_basin_volumes_Å3": {"La": 23.3, "Ga": 24.3, "I": 51.6}}, "ground_state": {"method": "r²SCAN+rVV10", "program": "our DFT code", "energy_above_hull_meV_per_atom": 93, "magnetic_order": "none"}, "run_times": {"this_property": ["Our DFT code, r²SCAN+rVV10 single point with Bader charges (6 atoms, 144 k-points): 37 s on 4 vCPUs (Intel Xeon)."]}}